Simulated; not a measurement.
{"formula": "Bi2InS4Cl", "space_group": "C2/m", "property": "surface energy and band edges", "of": {"face": "(1 0 -1)", "termination": "S, with S at 0.20 Å and Bi at 1.30 Å beneath it as cut"}, "method": {"name": "r²SCAN+rVV10 on a slab, with HSE06 for the band edges that are marked so", "program": "dft", "known_error": "In our tests on ten faces, ionisation energies were on average 0.4 eV off in HSE06 and 0.8 in r²SCAN, and up to 1.1 and 1.7 too low (MgO), and seven faces' affinities 0.3 and 0.4 eV off on average, and up to 0.9 and 1.2; the surface energy is untested."}, "notes": ["Layers, chains or molecules can stay where the learned potential left them, with forces under the limit, so the outer atoms' moves are unsure.", "The cut breaks only long contacts, 13.1 Bi–S (3.13 to 3.25 Å) per nm², for the two new faces together.", "The slab is bare and stoichiometric. A learned potential (PET-OMat) chose its cut and starting positions, from which r²SCAN+rVV10 relaxed it, with its middle held. A reconstruction may have been missed.", "The remaining notes are on the crystal's structure and ground state.", "Without spin–orbit coupling, the gap in r²SCAN+rVV10 of a compound of Pb, Bi or Po can be far wider than the real one, as it is in PbTe and Bi₂Te₃.", "With spin–orbit coupling a gap in r²SCAN+rVV10 is usually too narrow, so it needn't be nearer the real one than the gap without."], "structure": {"cell": {"a": 12.382, "b": 3.908, "c": 8.47, "beta": 115.01}, "sites": [["Bi", "4i", 0.2035, 0, 0.7234], ["In", "2a", 0, 0, 0], ["S", "4i", 0.1623, 0, 0.3179], ["S", "4i", 0.3749, 0, 0.0549], ["Cl", "2d", 0, 0.5, 0.5]], "relaxed_in": "r²SCAN+rVV10", "starting_structure": "a calculated one from the Materials Project", "slab": {"atoms": 40, "thickness_A": 20.3, "surface_cell": {"a": 3.91, "b": 11.68, "gamma": 90.0}}}, "values": {"surface_energy_J_per_m2": 0.29, "ionisation_energy_eV": 6.83, "electron_affinity_eV": 4.9, "ionisation_energy_hse06_eV": 7.1, "electron_affinity_hse06_eV": 4.76, "gap_at_face_eV": 1.93, "tensile_surface_stress_averaged_over_directions_N_per_m": 0.6, "outer_atoms_move_out_from_slab_middle_A": {"S": -0.01}}, "ground_state": {"method": "r²SCAN+rVV10", "program": "dft", "energy_above_hull_meV_per_atom": 0, "magnetic_order": "none"}, "notes_on_the_results": {"notes": ["The values leave out spin–orbit coupling, which takes the crystal's gap from 1.93 to 1.72 eV, and can move both band edges."]}, "run_times": {"this_property": ["The learned potential PET-OMat, first guess at the structure, which DFT may not use (8 atoms): 9 s on 4 vCPUs (AMD EPYC).", "The learned potential PET-OMat, screening and relaxations of candidate slabs, 3 runs (at most 128 atoms): from 75 s (1 face) to 4.8 min (14 faces) on 16 vCPUs (AMD EPYC), summing to 8.5 min.", "r²SCAN+rVV10 relaxation in a fixed cell, 6 runs (cell with vacuum): from 21 s (24 atoms, 10 k-points, 9 steps) to 76 s (96 atoms, 3 k-points, 7 steps) on 16 vCPUs (AMD EPYC), summing to 4.0 min.", "r²SCAN+rVV10 single point, 10 runs: from 7 s (16 atoms, 48 k-points) to 58 s (96 atoms, 6 k-points, cell with vacuum) on 16 vCPUs (AMD EPYC), summing to 3.4 min.", "r²SCAN+rVV10 single point, 2 runs: 8 s (8 atoms, 72 k-points) and 25 s (24 atoms, 8 k-points, cell with vacuum) on 4 vCPUs (AMD EPYC).", "r²SCAN+rVV10 single point with band energies, 3 runs (cell with vacuum): from 35 s (40 atoms, 12 k-points, bands at 21 k-points) to 2.4 min (96 atoms, 6 k-points, bands at 17 k-points) on 16 vCPUs (AMD EPYC), summing to 3.7 min.", "r²SCAN+rVV10 single point with band energies, 2 runs (8 atoms, bands at 1 k-point): 8 s (36 k-points) and 9 s (54 k-points) on 4 vCPUs (AMD EPYC).", "HSE06 single point with band energies (8 atoms, 54 k-points, bands at 6 k-points): 18 s on 16 vCPUs (AMD EPYC).", "HSE06 single point, 3 runs (cell with vacuum): from 35 s (32 atoms, 4 k-points) to 2.6 min (64 atoms, 2 k-points) on 16 vCPUs (AMD EPYC), summing to 3.9 min.", "Together these used 6.4 vCPU-hours.", "These runs were for 3 cuts of its faces together."]}}